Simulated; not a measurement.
{"formula": "Zn2SnSb2", "space_group": "I4cm", "property": "electric field gradients and quadrupole couplings", "method": {"name": "r²SCAN+rVV10", "program": "dft", "known_error": "In our tests on 74 crystals, 83 quadrupole couplings of various elements lay typically 10% from the measured ones, and within 25% four times in five, though small ones can be far off."}, "notes": ["The gradients are for atoms at rest. Vzz is the tensor's principal value of largest size. A coupling is the size of eQVzz/h, for the isotope's tabulated quadrupole moment Q (Stone, IAEA, INDC(NDS)-0833, 2021).", "Spin–orbit coupling is left out, which can move the gradients at and beside Sn and Sb. In our tests it moved some heavy elements' by next to nothing, and Bi's in Bi₂Se₃ by over half."], "caution": "Some of these results are doubtful; see the notes after them.", "structure": {"cell": {"a": 8.463, "c": 6.991}, "sites": [["Zn", "8c", 0.1145, 0.6145, 0], ["Sn", "4a", 0, 0, 0.0719], ["Sb", "8c", 0.1768, 0.6768, 0.6431]], "relaxed_in": "r²SCAN+rVV10", "starting_structure": "a calculated one from the Alexandria database"}, "values": {"sites": {"Zn": {"Vzz_1e21_V_per_m2": -2.13, "asymmetry": 0.22, "isotope": "67Zn", "quadrupole_coupling_size_MHz": 6.29, "highest_NQR_line_MHz": 1.87}, "Sn": {"Vzz_1e21_V_per_m2": -5.98, "asymmetry": 0.0}, "Sb": {"Vzz_1e21_V_per_m2": 6.49, "asymmetry": 0.77, "Vzz_axis": "at right angles to c", "isotope": "121Sb", "quadrupole_coupling_size_MHz": 85.2, "highest_NQR_line_MHz": 23.4}}}, "ground_state": {"method": "r²SCAN+rVV10", "program": "dft", "energy_above_hull_meV_per_atom": 112, "magnetic_order": "none"}, "notes_on_the_results": {"notes": ["By Löwdin's projections, Sb's p orbital along the axis of Vzz holds 1.23 electrons, and the two across it 1.42 each on average. These counts move charge from anions to cations, so they compare only between sites with like neighbours, and to about 0.03 electron. In our tests an imbalance of under 0.2 electron followed the gradient poorly.", "At Zn and Sn, a coarser mesh of k-points may change the gradient by up to a quarter, or by 0.04 × 10²¹ V/m² where it is small."]}, "run_times": {"this_property": ["r²SCAN+rVV10 single point with electric field gradients, 2 runs (10 atoms): 12 s (9×9×9 k-mesh) and 17 s (12×12×12 k-mesh) on 16 vCPUs (AMD EPYC).", "r²SCAN+rVV10 single point (10 atoms, 7×7×7 k-mesh): 70 s on 4 vCPUs (Intel Xeon).", "Together these used 12 vCPU-minutes."]}}